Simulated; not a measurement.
{"material": "Y₅Ge₃ on 4H-SiC(000-1)", "family": "contacts to silicon carbide", "design": {"semiconductor": "4H-SiC", "face": "(000-1)", "contact": "Y5Ge3"}, "name": "Y₅Ge₃ on 4H-SiC(000-1)", "semiconductor": "4H-SiC", "semiconductor_face": "(000-1)", "contact": "Y5Ge3", "contact_structure": "Mn₅Si₃ type", "contact_space_group": "P6_3/mcm", "spin": "none, so any magnetic order is left out", "terminating_element": null, "segregated_element": null, "method": "Periodic cells of alternating semiconductor and contact, each with two interfaces and its own orientation of the contact, which takes the strain. The learned potential PET-MAD chose each cell's endings and arrangement. Our DFT code then relaxed all but the semiconductor's middle in r²SCAN (PAW, 480 eV). A barrier joins r²SCAN's Fermi level to the bulk's HSE06 band edges through the electrostatic potential in that middle, with spin–orbit coupling in the valence edge. It is the named face's, and the interface energy is the mean of that face's and the opposite one's. The interface energy is against the bulk semiconductor and the strained contact, whose strain energy is the learned potential's, at the chemical potentials given, which are in the middle of any range that is left free, and against the pure element for any added atoms. That with no reservoir has each cell at the potentials that favour it least, of those that the two crystals allow. A relaxation has settled once its forces are under 0.12 eV/Å and the next step promises under 0.03 eV, or once they are under 0.35 eV/Å and two steps have gained under 0.03 eV.", "check_against_measurements": {"summary": "This method failed its comparison with measurements on such contacts. Against 8 published barriers of cleanly laid or reacted contacts on bare 6H-SiC, it was 0.39 eV off (root mean square), and 0.18 eV too high on average. Seven more, on oxygen-covered 3C-SiC, were 0.71 eV too low. Over all 15, the difference between two contacts was 0.51 eV off, which is worse than the 0.41 eV of predicting none, and had the right sign in only 12 of 23 pairs that differ by 0.2 eV or more. Most compounds, and interface energies, are unchecked. The calculated gaps are 0.11 to 0.14 eV under the measured ones in Hara's thesis (Kyoto University). So these values are this method's, and aren't known to be a real contact's.", "properties": {}}, "notes": ["with one cell, the barrier is that of the arrangement found, and another search could give a different one", "on this polar face the barrier is rough, as the potential's slope in the semiconductor's middle is followed in a straight line to the face", "every interface is clean and at 0 K; the search lets the outer 3 to 4 Å of each crystal mix, which for a reactive metal can take up most or all of the contact, as that may be only 11 Å thick", "the search is short and can miss the lowest arrangement, and the barriers have no image lowering or band bending", "the k-mesh is shifted to leave out the zone's centre, so states at a band's very edge aren't sampled; a negative barrier means that the Fermi level lies in the band, and its size is rough", "VASP supplied the band edges' small steps from the k-mesh to the true extrema, and the spin–orbit shift", "the search could add or remove outer atoms, so the element that meets the contact needn't be the one that usually ends this face"], "electron_barrier_eV": 2.32, "hole_barrier_eV": 0.81, "hse06_band_gap_eV": 3.14, "interface_energy_J_per_m2": 1.45, "interface_energy_with_no_reservoir_J_per_m2": 1.55, "values_are": "means over the cells", "cells_without_a_result": 0, "barrier_standard_error_eV": 0.27, "barrier_standard_error_is": "from the 0.27 eV by which such a contact's cells usually scatter", "chemical_potentials_against_the_elements_eV": {"Si": -0.36, "C": -0.36, "Y": -0.76, "Ge": -1.27}, "cells": [{"contact_face": "(0001)", "contact_strains_percent": [-4.2, -4.2], "area_angstrom2": 57.4, "formula": "C63Ge12Si63Y21", "electron_barrier_eV": 2.32, "hole_barrier_eV": 0.81, "interface_energy_J_per_m2": 1.45, "rough_electron_barrier_at_the_opposite_face_eV": 1.44, "k_mesh": [4, 4, 1], "largest_force_eV_per_angstrom": 0.072, "relaxation_settled": true, "thickest_mixed_layer_angstrom": 0.1, "contact_atoms": 33, "contact_atoms_over_3.6_angstrom_from_the_semiconductors": 20, "structure_from_the_learned_potential": {"lattice_angstrom": [[6.152, 5.327, 0.0], [-7.689, 2.664, 0.0], [3.555, -0.04, 37.164]], "species": ["Ge", "Y", "Y", "Y", "Ge", "Ge", "Y", "Si", "Si", "Si", "Si", "Si", "Si", "C", "C", "C", "C", "C", "C", "C", "Si", "Si", "Si", "Si", "Si", "Si", "Si", "C", "C", "C", "C", "C", "C", "C", "Si", "Si", "Si", "Si", "Si", "Si", "Si", "C", "C", "C", "C", "C", "C", "C", "Si", "Si", "Si", "Si", "Si", "Si", "Si", "C", "C", "C", "C", "C", "C", "C", "Si", "Si", "Si", "Si", "Si", "Si", "Si", "C", "C", "C", "C", "C", "C", "C", "Si", "Si", "Si", "Si", "Si", "Si", "Si", "C", "C", "C", "C", "C", "C", "C", "Si", "Si", "Si", "Si", "Si", "Si", "Si", "C", "C", "C", "C", "C", "C", "C", "Si", "Si", "Si", "Si", "Si", "Si", "Si", "C", "C", "C", "C", "C", "C", "C", "Si", "Si", "Si", "Si", "Si", "Si", "Si", "C", "C", "C", "C", "C", "C", "C", "Y", "Si", "Y", "Y", "Y", "Ge", "Ge", "Ge", "Y", "Y", "Y", "Ge", "Y", "Y", "Ge", "Ge", "Y", "Y", "Y", "Y", "Ge", "Ge", "Y", "Ge", "Y", "Y", "Y"], "cartesian_positions_angstrom": [[4.673, 5.713, -13.261], [1.926, 6.562, -13.008], [1.263, 1.141, -12.822], [-1.455, 6.019, -12.792], [-3.567, 4.127, -12.782], [0.733, 4.002, -12.691], [-1.537, 2.638, -11.072], [6.091, 5.308, -10.405], [-4.602, 2.739, -10.371], [0.094, 5.264, -10.345], [3.123, 5.346, -10.349], [-3.126, 5.243, -10.348], [1.488, 2.747, -10.324], [-1.519, 6.159, -9.911], [-6.192, 3.572, -9.861], [1.563, 6.261, -9.817], [3.074, 3.561, -9.827], [-1.528, 0.764, -9.696], [-3.168, 3.585, -9.667], [0.067, 3.607, -9.647], [-1.541, 6.201, -7.909], [-6.163, 3.571, -7.893], [1.555, 6.226, -7.872], [-1.534, 0.888, -7.875], [3.076, 3.557, -7.874], [-3.075, 3.55, -7.857], [-0.007, 3.556, -7.842], [-0.006, 7.108, -7.302], [4.623, 4.426, -7.26], [-4.631, 4.446, -7.249], [1.548, 4.455, -7.243], [-0.002, 1.774, -7.245], [-3.07, 1.775, -7.242], [-1.543, 4.45, -7.243], [0.001, 1.773, -5.352], [1.546, 4.447, -5.348], [-4.621, 4.444, -5.352], [4.618, 4.432, -5.356], [-3.074, 1.776, -5.35], [-1.538, 4.446, -5.35], [-0.002, 7.106, -5.367], [-6.153, 3.549, -4.724], [3.079, 3.553, -4.718], [-3.077, 3.555, -4.724], [-1.534, 6.218, -4.723], [-1.538, 0.884, -4.724], [0.002, 3.552, -4.725], [1.535, 6.222, -4.725], [-6.152, 3.552, -2.832], [3.076, 3.552, -2.832], [-3.076, 3.552, -2.832], [-1.538, 6.215, -2.832], [-1.538, 0.888, -2.832], [0.0, 3.552, -2.832], [1.538, 6.215, -2.832], [-4.614, 2.664, -2.209], [-3.076, 5.327, -2.209], [-1.538, 2.664, -2.209], [0.0, 5.327, -2.209], [0.0, 0.0, -2.209], [1.538, 2.664, -2.209], [3.076, 5.327, -2.209], [-4.614, 2.664, -0.315], [-3.076, 5.327, -0.315], [-1.538, 2.664, -0.315], [0.0, 5.327, -0.315], [0.0, 0.0, -0.315], [1.538, 2.664, -0.315], [3.076, 5.327, -0.315], [-6.152, 3.552, 0.315], [3.076, 3.552, 0.315], [-3.076, 3.552, 0.315], [-1.538, 6.215, 0.315], [-1.538, 0.888, 0.315], [0.0, 3.552, 0.315], [1.538, 6.215, 0.315], [-6.152, 3.552, 2.203], [3.076, 3.552, 2.203], [-3.076, 3.552, 2.203], [-1.538, 6.215, 2.203], [-1.538, 0.888, 2.203], [0.0, 3.552, 2.203], [1.538, 6.215, 2.203], [0.0, 1.776, 2.826], [1.538, 4.44, 2.826], [-4.614, 4.44, 2.826], [4.614, 4.44, 2.826], [-3.076, 1.776, 2.826], [-1.538, 4.44, 2.826], [0.0, 7.103, 2.826], [-0.002, 1.775, 4.722], [1.54, 4.436, 4.725], [-4.611, 4.438, 4.725], [4.615, 4.44, 4.728], [-3.076, 1.777, 4.727], [-1.538, 4.442, 4.725], [-0.004, 7.1, 4.725], [-6.154, 3.551, 5.345], [3.08, 3.547, 5.356], [-3.071, 3.555, 5.356], [-1.541, 6.214, 5.365], [-1.538, 0.891, 5.355], [-0.002, 3.55, 5.35], [1.535, 6.211, 5.347], [-6.157, 3.546, 7.235], [-0.01, 3.549, 7.24], [1.534, 6.207, 7.241], [-3.067, 3.558, 7.254], [3.09, 3.546, 7.254], [-1.538, 0.888, 7.254], [-1.544, 6.21, 7.271], [-4.611, 2.666, 7.821], [3.073, 5.323, 7.845], [1.537, 2.665, 7.84], [-0.003, 5.314, 7.864], [-7.688, 2.664, 7.863], [-1.537, 2.664, 7.883], [-3.077, 5.319, 7.917], [-4.622, 2.66, 9.703], [1.512, 2.681, 9.719], [3.033, 5.338, 9.752], [-0.002, 5.272, 9.781], [-0.017, 0.025, 9.783], [-1.516, 2.621, 9.81], [-3.052, 5.374, 9.865], [1.524, 6.236, 10.344], [-6.132, 3.548, 10.373], [-3.081, 3.542, 10.414], [-1.569, 0.865, 10.394], [-1.511, 6.239, 10.424], [3.073, 3.588, 10.435], [0.01, 3.512, 10.47], [0.041, 6.938, 12.101], [-3.326, 2.923, 12.22], [2.33, 2.212, 12.28], [4.065, 5.208, 12.521], [-0.658, 3.387, 12.907], [-2.987, 5.014, 13.903], [1.366, 5.123, 14.076], [0.482, 0.874, 14.174], [-4.083, 2.466, 14.794], [-0.999, 6.049, 15.657], [2.311, 3.072, 15.725], [-5.612, 2.989, 17.34], [-0.71, 1.286, 16.834], [2.136, 5.941, 17.835], [-0.063, 4.008, 17.699], [4.282, 4.065, 17.706], [-2.885, 3.845, 17.889], [-0.904, 6.585, 19.218], [1.98, 2.573, 19.225], [4.081, 5.303, 20.762], [-3.088, 5.094, 20.827], [1.214, 5.106, 20.814], [-0.966, 3.174, 20.805], [0.647, 0.822, 21.344], [-4.279, 2.518, 21.173], [-1.05, 6.167, 22.672], [2.2, 3.01, 22.626]]}, "structure_relaxed_in_r2scan": {"lattice_angstrom": [[6.152, 5.327, 0.0], [-7.689, 2.664, 0.0], [3.498, -0.113, 37.178]], "species": ["Ge", "Y", "Y", "Y", "Ge", "Ge", "Y", "Si", "Si", "Si", "Si", "Si", "Si", "C", "C", "C", "C", "C", "C", "C", "Si", "Si", "Si", "Si", "Si", "Si", "Si", "C", "C", "C", "C", "C", "C", "C", "Si", "Si", "Si", "Si", "Si", "Si", "Si", "C", "C", "C", "C", "C", "C", "C", "Si", "Si", "Si", "Si", "Si", "Si", "Si", "C", "C", "C", "C", "C", "C", "C", "Si", "Si", "Si", "Si", "Si", "Si", "Si", "C", "C", "C", "C", "C", "C", "C", "Si", "Si", "Si", "Si", "Si", "Si", "Si", "C", "C", "C", "C", "C", "C", "C", "Si", "Si", "Si", "Si", "Si", "Si", "Si", "C", "C", "C", "C", "C", "C", "C", "Si", "Si", "Si", "Si", "Si", "Si", "Si", "C", "C", "C", "C", "C", "C", "C", "Si", "Si", "Si", "Si", "Si", "Si", "Si", "C", "C", "C", "C", "C", "C", "C", "Y", "Si", "Y", "Y", "Y", "Ge", "Ge", "Ge", "Y", "Y", "Y", "Ge", "Y", "Y", "Ge", "Ge", "Y", "Y", "Y", "Y", "Ge", "Ge", "Y", "Ge", "Y", "Y", "Y"], "cartesian_positions_angstrom": [[4.736, 5.782, -13.31], [2.011, 6.556, -12.96], [1.348, 1.149, -12.756], [-1.45, 6.049, -12.757], [-3.473, 4.14, -12.915], [0.776, 3.953, -12.686], [-1.541, 2.644, -11.036], [6.102, 5.31, -10.393], [-4.626, 2.696, -10.385], [0.103, 5.283, -10.344], [3.107, 5.348, -10.358], [-3.142, 5.239, -10.363], [1.504, 2.755, -10.315], [-1.526, 6.155, -9.916], [-6.194, 3.578, -9.848], [1.555, 6.249, -9.76], [3.082, 3.564, -9.81], [-1.529, 0.758, -9.704], [-3.191, 3.578, -9.691], [0.069, 3.613, -9.66], [-1.546, 6.197, -7.902], [-6.164, 3.572, -7.891], [1.552, 6.218, -7.856], [-1.536, 0.887, -7.879], [3.077, 3.555, -7.872], [-3.082, 3.542, -7.869], [-0.011, 3.555, -7.845], [-0.01, 7.108, -7.297], [4.621, 4.427, -7.258], [-4.628, 4.443, -7.25], [1.545, 4.446, -7.236], [-0.003, 1.775, -7.246], [-3.072, 1.773, -7.238], [-1.548, 4.444, -7.246], [-0.001, 1.773, -5.352], [1.543, 4.443, -5.346], [-4.622, 4.441, -5.353], [4.617, 4.432, -5.355], [-3.075, 1.776, -5.35], [-1.542, 4.444, -5.351], [-0.006, 7.106, -5.364], [-6.155, 3.549, -4.726], [3.077, 3.551, -4.72], [-3.079, 3.554, -4.725], [-1.536, 6.217, -4.725], [-1.539, 0.884, -4.725], [-0.0, 3.552, -4.726], [1.533, 6.22, -4.728], [-6.152, 3.552, -2.832], [3.076, 3.552, -2.832], [-3.076, 3.552, -2.832], [-1.538, 6.215, -2.832], [-1.538, 0.888, -2.832], [0.0, 3.552, -2.832], [1.538, 6.215, -2.832], [-4.614, 2.664, -2.209], [-3.076, 5.327, -2.209], [-1.538, 2.664, -2.209], [0.0, 5.327, -2.209], [0.0, 0.0, -2.209], [1.538, 2.664, -2.209], [3.076, 5.327, -2.209], [-4.614, 2.664, -0.315], [-3.076, 5.327, -0.315], [-1.538, 2.664, -0.315], [0.0, 5.327, -0.315], [0.0, 0.0, -0.315], [1.538, 2.664, -0.315], [3.076, 5.327, -0.315], [-6.152, 3.552, 0.315], [3.076, 3.552, 0.315], [-3.076, 3.552, 0.315], [-1.538, 6.215, 0.315], [-1.538, 0.888, 0.315], [0.0, 3.552, 0.315], [1.538, 6.215, 0.315], [-6.152, 3.552, 2.203], [3.076, 3.552, 2.203], [-3.076, 3.552, 2.203], [-1.538, 6.215, 2.203], [-1.538, 0.888, 2.203], [0.0, 3.552, 2.203], [1.538, 6.215, 2.203], [0.0, 1.776, 2.826], [1.538, 4.44, 2.826], [-4.614, 4.44, 2.826], [4.614, 4.44, 2.826], [-3.076, 1.776, 2.826], [-1.538, 4.44, 2.826], [0.0, 7.103, 2.826], [-0.001, 1.777, 4.721], [1.541, 4.439, 4.724], [-4.611, 4.44, 4.723], [4.616, 4.441, 4.728], [-3.075, 1.779, 4.726], [-1.537, 4.444, 4.724], [-0.003, 7.103, 4.726], [-6.152, 3.555, 5.343], [3.081, 3.55, 5.354], [-3.072, 3.557, 5.352], [-1.54, 6.215, 5.363], [-1.537, 0.892, 5.352], [0.0, 3.553, 5.348], [1.536, 6.214, 5.346], [-6.155, 3.552, 7.232], [-0.007, 3.557, 7.238], [1.537, 6.212, 7.236], [-3.066, 3.564, 7.248], [3.09, 3.551, 7.25], [-1.534, 0.894, 7.248], [-1.543, 6.215, 7.269], [-4.609, 2.669, 7.821], [3.077, 5.328, 7.845], [1.541, 2.67, 7.845], [0.001, 5.324, 7.869], [-7.685, 2.67, 7.859], [-1.536, 2.672, 7.875], [-3.078, 5.323, 7.912], [-4.626, 2.666, 9.695], [1.503, 2.691, 9.719], [3.041, 5.352, 9.737], [-0.003, 5.28, 9.782], [-0.021, 0.027, 9.772], [-1.514, 2.637, 9.792], [-3.066, 5.37, 9.856], [1.534, 6.243, 10.355], [-6.134, 3.552, 10.377], [-3.086, 3.534, 10.421], [-1.557, 0.887, 10.386], [-1.531, 6.24, 10.429], [3.071, 3.601, 10.448], [0.009, 3.525, 10.461], [0.006, 6.94, 12.087], [-3.39, 2.805, 12.167], [2.331, 2.21, 12.261], [4.038, 5.174, 12.453], [-0.709, 3.347, 12.844], [-2.988, 4.995, 13.931], [1.351, 5.11, 14.075], [0.494, 0.867, 14.228], [-4.038, 2.458, 14.785], [-0.986, 6.056, 15.638], [2.301, 3.051, 15.716], [-5.621, 2.994, 17.343], [-0.729, 1.288, 16.847], [2.136, 5.928, 17.823], [-0.057, 4.014, 17.711], [4.278, 4.047, 17.726], [-2.871, 3.85, 17.882], [-0.886, 6.597, 19.216], [1.971, 2.56, 19.224], [4.079, 5.314, 20.768], [-3.086, 5.093, 20.788], [1.221, 5.097, 20.798], [-0.96, 3.18, 20.85], [0.654, 0.81, 21.308], [-4.29, 2.52, 21.196], [-1.087, 6.162, 22.669], [2.236, 3.008, 22.628]]}}], "notes_on_the_results": {"notes": ["the search could add or remove atoms at the chemical potentials given, as if from a reservoir, and the interface energy includes what that gained; had the two crystals been their only source, with pure elements left over, the same cells would give 1.55 J/m², or less if those elements reacted in turn"]}, "run_times": ["structure search with the learned potential PET-MAD (159 atoms): 982 s on 16 vCPUs (AMD EPYC).", "r²SCAN relaxation in our DFT code (159 atoms): 114 s on 16 vCPUs (AMD EPYC).", "r²SCAN single point in our DFT code (159 atoms): 632 s on 16 vCPUs (Intel Xeon)."]}